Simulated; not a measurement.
{"formula": "DyP5", "space_group": "P2_1/m", "property": "refractive index and optical absorption", "method": {"name": "r²SCAN by independent particles, moved to HSE06's gap, without excitons, local fields, phonons or spin–orbit coupling", "program": "our DFT code"}, "notes": ["The 4f electrons of Dy are held in the core, so every transition from or to them is missing, and the real crystal can absorb light below these onsets.", "The onsets share the error of HSE06's gap. In our tests on six semiconductors with 4f electrons in the core, HSE06's gap was narrower than the measured one, mostly an edge of absorption, by 0.35 eV on average and by up to 0.6.", "Coordinates of k are in the reciprocal axes of the conventional cell.", "The remaining notes are on the crystal's structure and ground state.", "Dy is calculated as trivalent, with its 4f electrons held in the core, so their moment and levels are left out. Its PAW file is pslibrary's, regenerated with an added f projector that was set by agreement with VASP."], "caution": "Some of these results are doubtful; see the notes after them.", "structure": {"cell": {"a": 4.958, "b": 9.404, "c": 5.356, "beta": 102.34}, "sites": [["Dy", "2e", 0.0034, 0.25, 0.3476], ["P", "2e", 0.2795, 0.25, 0.8942], ["P", "4f", 0.2875, 0.529, 0.4035], ["P", "4f", 0.3845, 0.5921, 0.045]], "relaxed_in": "r²SCAN", "starting_structure": "a calculated one from the Materials Project"}, "values": {"refractive_index_at_long_wavelengths": 3.31, "electronic_permittivity": 11.0, "refractive_index_at_589_nm": 3.73, "refractive_index_at_589_nm_by_polarisation": {"along c": 3.48, "along b": 3.79, "perpendicular to the bc plane": 3.91}, "birefringence_at_long_wavelengths": 0.146, "birefringence_at_589_nm": 0.434, "abbe_number": null, "onset_of_direct_absorption_at_1_per_μm_eV": 1.38, "onset_above_band_gap_eV": 0.72, "onset_of_direct_absorption_at_10_per_μm_eV": 2.3, "direct_absorption_at_589_nm_per_μm": 7.8, "efficiency_of_an_ideal_solar_cell_0.5_μm_thick_by_direct_absorption_percent": 10.8}, "ground_state": {"method": "r²SCAN", "program": "our DFT code", "energy_above_hull_meV_per_atom": 0, "magnetic_order_without_4f_moments": "none"}, "notes_on_the_results": {"notes": ["Every transition is moved up by 0.38 eV, which makes the least direct gap 1.36 eV, as in HSE06. The band gap in HSE06 is 0.66 eV, and without phonons nothing is absorbed between the two.", "The transition across r²SCAN's least direct gap, at a point near k = (0, 0.08, 0.5), is weak: its Kane energy 2|p|²/m is 0.47 eV, as a mean over polarisations. The first transition at that point whose mean Kane energy is 1 eV or more lies 1.13 eV higher.", "Some polarisation reaches 1 per μm at 1.36 eV, and at 1.70 eV all of them do, a spread of 0.34 eV. The first polarisation lies at 21° from c and the last at 35° from a, 89° apart.", "Up to 8 eV, the mean ε₂, smoothed, has a peak of 15 at 5.7 eV.", "Light of 589 nm lies above the direct gap, so the index there is the real part of a complex one, which we haven't tested and which can change fast with the wavelength. The mean index rises by 0.2275 from 656 to 486 nm, for an Abbe number of 12.0, which doesn't count, since the crystal absorbs at or near those wavelengths.", "Sunlight (AM1.5G) offers 61.1 mA/cm² above the band gap of 0.66 eV, of which a film 500 nm thick on a mirror, with no reflection at its front, absorbs 31.8 by direct transitions. With only the radiative loss of a perfect absorber with that gap, a film's efficiency would be 10.8%. With so indirect a gap a real film also absorbs with a phonon's help, as silicon does, and could be far more efficient.", "The remaining notes are on the crystal's structure and ground state.", "In r²SCAN, a gap as narrow as this crystal's is often half the real one, or less."], "on_the_method": {"known_error": "We have no test with 4f electrons held in the core, and in our tests on 54 other crystals with direct gaps over 1.2 eV, it missed the refractive index measured below the gap by 3% on average."}}, "run_times": {"this_property": ["Our DFT code, HSE06 single point with band energies (12 atoms, 72 k-points, bands at 4 k-points): 3.0 min on 16 vCPUs (AMD EPYC).", "Our DFT code, r²SCAN single point with independent-particle optics, 2 runs (12 atoms, 144 k-points): 14 s (1 k-point for the optics, 28 empty bands) and 7.1 min (58 empty bands) on 4 vCPUs (AMD EPYC).", "Together these used 77 vCPU-minutes."]}}